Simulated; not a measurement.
{"material": "GaN/Al₀.₃₇₅Ga₀.₆₂₅N on In₀.₁₂₅Al₀.₈₇₅N(0001)", "family": "junctions of wurtzite nitrides and oxides", "design": {"substrate": "In0.125Al0.875N", "face": "0001", "first": "GaN", "second": "Al0.375Ga0.625N"}, "junction": "GaN/Al₀.₃₇₅Ga₀.₆₂₅N on In₀.₁₂₅Al₀.₈₇₅N(0001)", "substrate": "In0.125Al0.875N", "face": "0001", "method": "VASP. Each layer is strained to the substrate's lattice and relaxed in r²SCAN+rVV10. Its band edges are HSE06's, plus the shift that spin–orbit coupling gives the valence edge in r²SCAN. A superlattice of the two, relaxed in r²SCAN, lines them up. An alloy's conduction edge is the centre of its lowest unfolded valley.", "check_against_measurements": {"summary": "Against ten measured wurtzite junctions, all with GaN or ZnO as one side, changes in the barrier for holes were worse than predicting none. That comes from ScAlN on GaN, which missed a second-hand value (Jin et al., 2020, as quoted by Lonergan et al., 2026) by 0.79 eV. Our DFT code gives the same barrier within 0.01, and the cause is unchecked. Scandium was left out of these rules after that was seen. The other nine missed by 0.07 on average, where their measured barriers average only 0.11 and none is over 0.25, so they miss the bar too. Of four barriers for electrons, two came out at about half the measured value, and one at over twice it. Larger barriers are unchecked, and the gaps weren't scored.", "properties": {"barrier for electrons": {"bar": "missed, with only four measured junctions against the six needed, which were 0.18 eV off on barriers that average 0.33", "least_change_taken_as_resolved": "0.35 eV"}, "barrier for holes": {"bar": "missed, with an error in a change of 0.25 eV, or 0.09 without one junction with scandium, where predicting no change has 0.17 and the bar is half of that", "least_change_taken_as_resolved": "0.35 eV"}}, "failed": {"barrier for holes, counting one junction with scandium, which was then left out of the family": "an error in a change of 0.25 eV, against a bar of 0.09 and 0.17 for predicting no change"}}, "limits": "The atoms are at rest and the interfaces abrupt. Each layer is taken as coherent and uniform, whether or not it could be grown so. This method's gaps are mostly too small, by up to about 0.3 eV in cubic III–V compounds, 0.5 in cubic II–VI ones and 0.9 in ZnO, so it can close a narrow gap that is really open. On this polar face the layers' polarisation gives them fields. The barriers are the steps at the interfaces, without those. An alloy's small cell can split its top valence bands without any strain, which lifts its valence edge. The small cell also mixes the valleys, so the conduction edge can lie 0.3 eV above the cell's lowest level, and is then uncertain by about 0.1. The line-up is the mean over two cuts of the alloy's cell, of which the first is shown.", "definition": "A barrier is the step in energy that a carrier meets in passing from the first layer into the second, as the mean of the superlattice's two interfaces. For electrons it is the second layer's conduction edge less the first's, and for holes the first layer's valence edge less the second's.", "barriers_eV": {"HSE06": {"electrons": 0.426, "holes": 0.31}, "HSE06 with spin–orbit coupling": {"electrons": 0.426, "holes": 0.311}}, "alignment_as_calculated": "of type I, with both carriers in the first layer, though its smaller barrier is near enough to zero for the method's error to change the type", "fields_along_0001_in_the_superlattices_layers_MV_per_cm": [-1.4, 1.8], "first_layer": {"material": "GaN", "cell": "four atoms", "unstrained_a_by_Vegards_law_A": 3.182, "mean_strain_in_plane_percent": -0.79, "strain_along_growth_axis_percent": 0.35, "mean_tensile_stress_in_plane_GPa": -3.7, "mean_bond_lengths_A": {"Ga–N": 1.939}, "band_gap_eV": {"HSE06": 3.274, "HSE06 with spin–orbit coupling": 3.272}, "HSE06_valleys_above_conduction_edge_eV": {"Γ": [0.0], "U": [2.11, 2.11, 2.11], "K": [2.95], "M": [3.2, 3.2, 3.2]}, "r2SCAN_splitting_of_top_two_valence_bands_eV": 0.004, "structure_before_relaxing": {"cell_A": [[3.157, 0.0, 0.0], [-1.578, 2.734, 0.0], [0.0, 0.0, 5.206]], "symbols": ["Ga", "N", "Ga", "N"], "positions_A": [[0.0, 1.823, 1.301], [0.0, 1.823, 3.253], [1.578, 0.911, 3.904], [1.578, 0.911, 0.651]]}, "structure_after_relaxing": {"cell_A": [[3.157, 0.0, 0.0], [-1.578, 2.734, 0.0], [0.0, 0.0, 5.199]], "symbols": ["Ga", "N", "Ga", "N"], "positions_A": [[0.0, 1.823, 1.3], [-0.0, 1.823, 3.249], [1.578, 0.911, 3.899], [1.578, 0.911, 0.65]]}}, "second_layer": {"material": "Al0.375Ga0.625N", "cell": "one special quasirandom structure of 32 atoms", "unstrained_a_by_Vegards_law_A": 3.152, "mean_strain_in_plane_percent": 0.16, "strain_along_growth_axis_percent": 0.08, "mean_tensile_stress_in_plane_GPa": 1.0, "mean_bond_lengths_A": {"Al–N": 1.897, "Ga–N": 1.946}, "band_gap_eV": {"HSE06": 4.01, "HSE06 with spin–orbit coupling": 4.009}, "HSE06_valleys_above_conduction_edge_eV": {"Γ": [0.0], "U": [1.67, 1.67, 1.68], "K": [2.28], "M": [2.52, 2.51, 2.51]}, "r2SCAN_splitting_of_top_two_valence_bands_by_strain_and_the_cells_low_symmetry_eV": 0.033, "structure_before_relaxing": {"cell_A": [[6.314, 0.0, 0.0], [-3.157, 5.468, 0.0], [0.0, 0.0, 10.194]], "symbols": ["Al", "N", "Ga", "N", "Ga", "N", "Al", "N", "Ga", "N", "Al", "N", "Ga", "N", "Ga", "N", "Ga", "N", "Ga", "N", "Ga", "N", "Al", "N", "Ga", "N", "Ga", "N", "Al", "N", "Al", "N"], "positions_A": [[0.0, 1.823, 1.274], [0.0, 1.823, 3.186], [1.578, 0.911, 3.823], [1.578, 0.911, 0.637], [0.0, 1.823, 6.371], [0.0, 1.823, 8.283], [1.578, 0.911, 8.92], [1.578, 0.911, 5.734], [-1.578, 4.557, 1.274], [-1.578, 4.557, 3.186], [0.0, 3.645, 3.823], [0.0, 3.645, 0.637], [-1.578, 4.557, 6.371], [-1.578, 4.557, 8.283], [0.0, 3.645, 8.92], [0.0, 3.645, 5.734], [3.157, 1.823, 1.274], [3.157, 1.823, 3.186], [4.736, 0.911, 3.823], [4.736, 0.911, 0.637], [3.157, 1.823, 6.371], [3.157, 1.823, 8.283], [4.736, 0.911, 8.92], [4.736, 0.911, 5.734], [1.578, 4.557, 1.274], [1.578, 4.557, 3.186], [3.157, 3.645, 3.823], [3.157, 3.645, 0.637], [1.578, 4.557, 6.371], [1.578, 4.557, 8.283], [3.157, 3.645, 8.92], [3.157, 3.645, 5.734]]}, "structure_after_relaxing": {"cell_A": [[6.314, 0.0, 0.0], [-3.157, 5.468, 0.0], [0.0, 0.0, 10.212]], "symbols": ["Al", "N", "Ga", "N", "Ga", "N", "Al", "N", "Ga", "N", "Al", "N", "Ga", "N", "Ga", "N", "Ga", "N", "Ga", "N", "Ga", "N", "Al", "N", "Ga", "N", "Ga", "N", "Al", "N", "Al", "N"], "positions_A": [[-0.002, 1.819, 1.256], [-0.003, 1.862, 3.159], [1.573, 0.916, 3.811], [1.54, 0.93, 0.618], [-0.001, 1.827, 6.387], [0.001, 1.784, 8.336], [1.575, 0.912, 8.935], [1.58, 0.914, 5.754], [-1.582, 4.557, 1.261], [-1.547, 4.535, 3.217], [0.002, 3.639, 3.817], [0.002, 3.607, 0.66], [-1.572, 4.555, 6.385], [-1.608, 4.578, 8.341], [0.005, 3.645, 8.929], [0.036, 3.662, 5.725], [3.159, 1.824, 1.234], [3.16, 1.825, 3.183], [4.74, 0.913, 3.822], [4.774, 0.927, 0.609], [3.158, 1.821, 6.409], [3.157, 1.819, 8.373], [4.739, 0.906, 8.923], [4.735, 0.874, 5.776], [1.581, 4.56, 1.262], [1.546, 4.538, 3.211], [3.154, 3.646, 3.833], [3.154, 3.652, 0.587], [1.574, 4.555, 6.383], [1.609, 4.578, 8.285], [3.152, 3.65, 8.91], [3.123, 3.661, 5.786]]}}, "superlattice_before_relaxing": {"cell_A": [[6.314, 0.0, 0.0], [-3.157, 5.468, 0.0], [0.0, 0.0, 30.915]], "symbols": ["Ga", "N", "Ga", "N", "Ga", "N", "Ga", "N", "Ga", "N", "Ga", "N", "Ga", "N", "Ga", "N", "Ga", "N", "Ga", "N", "Ga", "N", "Ga", "N", "Ga", "N", "Ga", "N", "Ga", "N", "Ga", "N", "Ga", "N", "Ga", "N", "Ga", "N", "Ga", "N", "Ga", "N", "Ga", "N", "Ga", "N", "Ga", "N", "Al", "N", "Ga", "N", "Ga", "N", "Al", "N", "Ga", "N", "Al", "N", "Ga", "N", "Ga", "N", "Ga", "N", "Ga", "N", "Ga", "N", "Al", "N", "Ga", "N", "Ga", "N", "Al", "N", "Al", "N", "Al", "N", "Ga", "N", "Ga", "N", "Al", "N", "Ga", "N", "Ga", "N", "Ga", "N", "Ga", "N"], "positions_A": [[0.0, 1.823, 1.3], [-0.0, 1.823, 3.249], [1.578, 0.911, 3.899], [1.578, 0.911, 0.65], [0.0, 1.823, 6.499], [-0.0, 1.823, 8.449], [1.578, 0.911, 9.098], [1.578, 0.911, 5.849], [0.0, 1.823, 11.698], [-0.0, 1.823, 13.648], [1.578, 0.911, 14.298], [1.578, 0.911, 11.048], [-1.578, 4.557, 1.3], [-1.578, 4.557, 3.249], [-0.0, 3.645, 3.899], [0.0, 3.645, 0.65], [-1.578, 4.557, 6.499], [-1.578, 4.557, 8.449], [-0.0, 3.645, 9.098], [0.0, 3.645, 5.849], [-1.578, 4.557, 11.698], [-1.578, 4.557, 13.648], [-0.0, 3.645, 14.298], [0.0, 3.645, 11.048], [3.157, 1.823, 1.3], [3.157, 1.823, 3.249], [4.735, 0.911, 3.899], [4.736, 0.911, 0.65], [3.157, 1.823, 6.499], [3.157, 1.823, 8.449], [4.735, 0.911, 9.098], [4.736, 0.911, 5.849], [3.157, 1.823, 11.698], [3.157, 1.823, 13.648], [4.735, 0.911, 14.298], [4.736, 0.911, 11.048], [1.579, 4.557, 1.3], [1.578, 4.557, 3.249], [3.157, 3.645, 3.899], [3.157, 3.645, 0.65], [1.579, 4.557, 6.499], [1.578, 4.557, 8.449], [3.157, 3.645, 9.098], [3.157, 3.645, 5.849], [1.579, 4.557, 11.698], [1.578, 4.557, 13.648], [3.157, 3.645, 14.298], [3.157, 3.645, 11.048], [-0.002, 1.819, 16.853], [-0.003, 1.862, 18.757], [1.573, 0.916, 19.408], [1.54, 0.93, 16.216], [-0.001, 1.827, 21.984], [0.001, 1.784, 23.933], [1.575, 0.912, 24.532], [1.58, 0.914, 21.352], [-1.582, 4.557, 16.858], [-1.547, 4.535, 18.814], [0.002, 3.639, 19.415], [0.002, 3.607, 16.258], [-1.572, 4.555, 21.982], [-1.608, 4.578, 23.938], [0.005, 3.645, 24.526], [0.036, 3.662, 21.322], [3.159, 1.824, 16.831], [3.16, 1.825, 18.78], [4.74, 0.913, 19.419], [4.774, 0.927, 16.206], [3.158, 1.821, 22.006], [3.157, 1.819, 23.971], [4.739, 0.906, 24.52], [4.735, 0.874, 21.374], [1.581, 4.56, 16.859], [1.546, 4.538, 18.808], [3.154, 3.646, 19.43], [3.154, 3.652, 16.184], [1.574, 4.555, 21.98], [1.609, 4.578, 23.882], [3.152, 3.65, 24.508], [3.123, 3.661, 21.384], [-0.002, 1.819, 27.065], [-0.003, 1.862, 28.969], [1.573, 0.916, 29.62], [1.54, 0.93, 26.428], [-1.582, 4.557, 27.07], [-1.547, 4.535, 29.026], [0.002, 3.639, 29.626], [0.002, 3.607, 26.47], [3.159, 1.824, 27.043], [3.16, 1.825, 28.992], [4.74, 0.913, 29.631], [4.774, 0.927, 26.418], [1.581, 4.56, 27.071], [1.546, 4.538, 29.02], [3.154, 3.646, 29.642], [3.154, 3.652, 26.396]]}, "superlattice_after_relaxing": {"cell_A": [[6.314, 0.0, 0.0], [-3.157, 5.468, 0.0], [0.0, 0.0, 30.915]], "symbols": ["Ga", "N", "Ga", "N", "Ga", "N", "Ga", "N", "Ga", "N", "Ga", "N", "Ga", "N", "Ga", "N", "Ga", "N", "Ga", "N", "Ga", "N", "Ga", "N", "Ga", "N", "Ga", "N", "Ga", "N", "Ga", "N", "Ga", "N", "Ga", "N", "Ga", "N", "Ga", "N", "Ga", "N", "Ga", "N", "Ga", "N", "Ga", "N", "Al", "N", "Ga", "N", "Ga", "N", "Al", "N", "Ga", "N", "Al", "N", "Ga", "N", "Ga", "N", "Ga", "N", "Ga", "N", "Ga", "N", "Al", "N", "Ga", "N", "Ga", "N", "Al", "N", "Al", "N", "Al", "N", "Ga", "N", "Ga", "N", "Al", "N", "Ga", "N", "Ga", "N", "Ga", "N", "Ga", "N"], "positions_A": [[-0.0, 1.83, 1.296], [-0.0, 1.826, 3.247], [1.577, 0.91, 3.893], [1.576, 0.913, 0.658], [-0.001, 1.822, 6.492], [-0.0, 1.822, 8.443], [1.579, 0.911, 9.088], [1.578, 0.91, 5.844], [-0.0, 1.822, 11.683], [0.0, 1.821, 13.63], [1.574, 0.912, 14.29], [1.579, 0.911, 11.039], [-1.571, 4.553, 1.29], [-1.575, 4.555, 3.243], [-0.001, 3.646, 3.9], [-0.001, 3.641, 0.599], [-1.58, 4.556, 6.492], [-1.58, 4.556, 8.443], [-0.0, 3.645, 9.088], [-0.0, 3.645, 5.849], [-1.578, 4.557, 11.689], [-1.576, 4.558, 13.64], [-0.0, 3.641, 14.284], [-0.0, 3.646, 11.039], [3.156, 1.821, 1.303], [3.156, 1.821, 3.251], [4.736, 0.91, 3.892], [4.737, 0.913, 0.659], [3.157, 1.823, 6.49], [3.157, 1.823, 8.441], [4.734, 0.911, 9.089], [4.735, 0.91, 5.844], [3.157, 1.821, 11.692], [3.157, 1.819, 13.644], [4.74, 0.912, 14.288], [4.734, 0.911, 11.039], [1.569, 4.552, 1.29], [1.574, 4.555, 3.243], [3.156, 3.646, 3.889], [3.156, 3.644, 0.665], [1.579, 4.556, 6.492], [1.579, 4.556, 8.443], [3.157, 3.645, 9.092], [3.156, 3.646, 5.841], [1.577, 4.557, 11.689], [1.576, 4.558, 13.64], [3.157, 3.646, 14.279], [3.157, 3.644, 11.044], [-0.001, 1.827, 16.867], [-0.002, 1.867, 18.767], [1.572, 0.916, 19.422], [1.541, 0.93, 16.249], [-0.0, 1.828, 21.997], [0.001, 1.785, 23.94], [1.576, 0.913, 24.537], [1.58, 0.915, 21.361], [-1.573, 4.554, 16.869], [-1.543, 4.534, 18.823], [0.004, 3.641, 19.432], [-0.0, 3.603, 16.236], [-1.572, 4.555, 21.995], [-1.608, 4.579, 23.945], [0.007, 3.647, 24.533], [0.037, 3.664, 21.333], [3.159, 1.821, 16.858], [3.16, 1.825, 18.799], [4.742, 0.912, 19.431], [4.774, 0.93, 16.245], [3.159, 1.822, 22.012], [3.157, 1.82, 23.973], [4.739, 0.906, 24.527], [4.737, 0.874, 21.381], [1.574, 4.555, 16.865], [1.543, 4.537, 18.814], [3.154, 3.648, 19.441], [3.158, 3.648, 16.224], [1.575, 4.556, 21.99], [1.61, 4.579, 23.886], [3.151, 3.65, 24.514], [3.124, 3.664, 21.391], [-0.001, 1.819, 27.064], [-0.001, 1.861, 28.96], [1.571, 0.915, 29.625], [1.54, 0.931, 26.425], [-1.582, 4.559, 27.068], [-1.547, 4.538, 29.018], [-0.001, 3.638, 29.617], [0.002, 3.607, 26.47], [3.158, 1.824, 27.047], [3.157, 1.823, 28.99], [4.742, 0.916, 29.628], [4.773, 0.928, 26.419], [1.581, 4.561, 27.075], [1.545, 4.539, 29.022], [3.157, 3.646, 29.637], [3.153, 3.652, 26.397]]}, "run_times": ["r²SCAN+rVV10 relaxation of a strained layer in VASP, 2 runs (4 to 32 atoms): 51 to 1,402 s each on 16 vCPUs (AMD EPYC).", "r²SCAN and HSE06 levels of a strained layer in VASP, 2 runs (4 to 32 atoms): 489 to 2,635 s each on 16 vCPUs (AMD EPYC).", "r²SCAN levels of a strained layer, without and with spin–orbit coupling, in VASP, 2 runs (4 to 32 atoms): 64 to 786 s each on 16 vCPUs (AMD EPYC).", "r²SCAN relaxation of the superlattice in VASP, 2 runs (96 atoms): 1,396 to 1,546 s each on 60 vCPUs (AMD EPYC)."]}